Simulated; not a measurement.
{"formula": "Sr6Ag3Au", "space_group": "P2_1/m", "property": "orbital make-up of the electronic states", "method": {"name": "r²SCAN, with Löwdin's projections of the states", "program": "our DFT code", "known_error": "In our tests on 61 crystals, our DFT code and VASP agreed within 0.05 eV on a centre and 1 point on a share nine times in ten, but another choice of orbitals often changes a share by 10 to 60% of itself, and typically moves a centre by 0.1 eV, or by 0.3 for an early metal's d and 0.7 for a metal's p."}, "notes": ["Our DFT code projects the states on free atoms' orbitals, made orthogonal by Löwdin's method, and our own script averages over energy, so counts and shares are approximate.", "A shell's centre is the mean energy of the middle 80% of its filled states, over all its element's atoms, and its marks are the means around their 10% and 90% points. Its count includes its share of the bonds, so a formally empty shell has one too.", "Energies are from the Fermi level, and states are counted down to −12 eV. A shell may have gaps between its marks, so its centre is a mean and needn't be a level. Weight in a distant band can pull a mark far out, and the centre too.", "Densities of states are of both spins, and are converged to about 5%, except beside narrow peaks and in dips. Those at the Fermi level are averaged over about 0.1 eV, so beside a steep edge they take in its tail.", "The rest of the states lies in shells that aren't named, such as most elements' outer s, or in no orbital, as between the atoms. Most metals' empty p shells aren't projected on, so their neighbours' counts and shares take in part of that weight.", "The empty d shell of Sr is projected on for the shares, and not for the counts.", "The d shell of Sr is wide enough to take in part of the neighbours' states, so its weight at the Fermi level can be too high.", "These states are calculated without spin–orbit coupling, which would split Au 5d."], "values": {"filled_shells": {"Ag 4d": {"electrons_per_atom": 9.9, "centre_eV": -5.05, "lower_mark_eV": -5.4, "upper_mark_eV": -4.5}, "Au 5d": {"electrons_per_atom": 9.9, "centre_eV": -4.66, "lower_mark_eV": -5.2, "upper_mark_eV": -4.4}}, "states_at_the_fermi_level_per_eV_per_atom": 0.75, "mean_states_per_eV_per_atom_in_ranges_from_the_fermi_level": {"−1.5 to 0 eV": 0.49, "−0.3 to 0 eV": 0.61, "0 to 0.3 eV": 0.74, "0 to 1.5 eV": 0.98}, "shares_at_the_fermi_level_percent": {"Sr 4d": 64, "Ag 4d": 1, "Au 5d": 1, "the rest": 34}, "states_at_the_fermi_level_per_eV_per_atom_of_its_element": {"Sr 4d": 0.8, "Ag 4d": 0.025, "Au 5d": 0.044}}, "structure": {"cell": {"a": 12.029, "b": 4.447, "c": 14.727, "beta": 111.31}, "sites": [["Sr", "2e", 0.0144, 0.25, 0.3845], ["Sr", "2e", 0.0668, 0.25, 0.9035], ["Sr", "2e", 0.3982, 0.25, 0.5853], ["Sr", "2e", 0.6548, 0.25, 0.8981], ["Sr", "2e", 0.6595, 0.25, 0.2005], ["Sr", "2e", 0.739, 0.25, 0.6746], ["Ag", "2e", 0.1568, 0.25, 0.1529], ["Ag", "2e", 0.422, 0.25, 0.9728], ["Ag", "2e", 0.8082, 0.25, 0.473], ["Au", "2e", 0.425, 0.25, 0.2729]], "relaxed_in": "r²SCAN", "starting_structure": "a calculated one from the Alexandria database"}, "ground_state": {"method": "r²SCAN", "program": "our DFT code", "energy_above_hull_meV_per_atom": 58, "magnetic_order": "none"}, "notes_on_the_results": {"notes": ["Within 1.5 eV of the Fermi level the density of states, per eV and atom and averaged over about 0.1 eV, is highest (1.33) at +1.00 eV. Within 1.5 eV of the Fermi level it is lowest (0.32) at the lower end of that range."]}, "run_times": {"this_property": ["Our DFT code, r²SCAN single point with density of states, 2 runs (20 atoms, 96 k-points, 450-point k-mesh for the density of states): 3.0 to 3.1 min each on 16 vCPUs (Intel Xeon).", "Of these, the runs added for the analysis of the shells (methods run: r²SCAN) used 50 vCPU-minutes.", "Of these, the runs added for the analysis of the Fermi level (methods run: r²SCAN) used 49 vCPU-minutes.", "A calculation may also rest on runs that weren't added for it."]}}